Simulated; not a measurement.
{"material": "amorphous B₀.₈Mg₀.₂O₁.₄ on 4H-SiC", "family": "amorphous insulators on GaN and silicon carbide", "design": {"channel": "4H-SiC", "host": "B", "guest": "Mg", "share": 0.2, "nitrogen": 0}, "what": "one periodic stack of amorphous B₀.₈Mg₀.₂O₁.₄ and 4H-SiC(0001), with two interfaces", "formula": "Mg10B40C120H24O82Si120", "method": "Quenched from the melt with the learned potential PET-MAD, and partly relaxed in r²SCAN with the channel's inner planes held. The barriers use this stack's line-up, HSE06 edges for the channel, and dielectric-dependent PBE0 edges for the vibrating glass. The channel is two mirrored halves, whose backs are capped with hydrogen and face each other across a gap.", "check_against_measurements": {"summary": "Barriers for holes were compared with 18 photoemission values from three groups, mostly of simple oxides on GaN. A change of insulator within one group's values was 0.63 eV off, against 1.03 eV for predicting no change, but among the metal oxides alone it was hardly better than predicting no change. Barriers for electrons failed the same check (1.6 eV off, no better than no change), and oxynitrides, the interface's own dipole and the other properties are unchecked.", "properties": {"barrier for holes": {"bar": "missed, with an error in a change of 0.63 eV, where 0.5 was allowed and predicting no change gives 1.03", "least_change_taken_as_resolved": "0.65 eV"}}, "failed": {"barrier for electrons": "an error in a change of 1.63 eV, against a bar of 0.50 and 1.60 for predicting no change"}}, "caveats": ["The hybrid's gaps of these glasses can miss those of real films by about 2 eV either way. Silica's is 9.9 eV against a measured 8.9 (Afanas'ev and Stesmans, 2000), and MgO's barriers on GaN are 2.3 eV for holes and 0.1 for electrons, against a measured 1.2 and 2.8 (Supardan and colleagues, 2019)."], "caution": "Some of these results are doubtful; see the notes after them.", "quench_ps": 13.8, "barriers_ev": {"electrons": 2.92, "holes": 2.886}, "r2scan_gap_at_one_k_point_ev": 2.055, "largest_force_left_ev_angstrom": 0.2, "structure_from_learned_potential": {"lattice_angstrom": [[9.228, 5.328, 0.0], [-9.228, 5.328, 0.0], [0.0, 0.0, 47.169]], "sites_fractional": [["Si", 0.9989, 0.5017, 0.582], ["Si", 0.1656, 0.8317, 0.5831], ["Si", 0.9994, 0.0006, 0.5733], ["Si", 0.1683, 0.3418, 0.5803], ["Si", 0.3345, 0.6634, 0.5809], ["Si", 0.3352, 0.1667, 0.5826], ["Si", 0.4933, 0.5001, 0.5804], ["Si", 0.671, 0.8393, 0.5816], ["Si", 0.4981, 0.9965, 0.5838], ["Si", 0.67, 0.3389, 0.5816], ["Si", 0.8257, 0.659, 0.5797], ["Si", 0.8337, 0.168, 0.5793], ["C", 0.1682, 0.6688, 0.5685], ["C", 0.3312, 0.999, 0.5692], ["C", 0.1678, 0.169, 0.5689], ["C", 0.3319, 0.5002, 0.5651], ["C", 0.5019, 0.8335, 0.5685], ["C", 0.4995, 0.3337, 0.5685], ["C", 0.664, 0.6687, 0.5681], ["C", 0.834, 0.0012, 0.5657], ["C", 0.6642, 0.1674, 0.5689], ["C", 0.8337, 0.4999, 0.5662], ["C", 0.9974, 0.831, 0.5688], ["C", 0.9995, 0.3348, 0.5674], ["Si", 0.1674, 0.6674, 0.5283], ["Si", 0.3336, 0.9995, 0.5286], ["Si", 0.1679, 0.1681, 0.5273], ["Si", 0.3331, 0.5006, 0.5267], ["Si", 0.5, 0.8331, 0.5283], ["Si", 0.5, 0.333, 0.5281], ["Si", 0.6651, 0.6667, 0.5278], ["Si", 0.8327, 0.9999, 0.5261], ["Si", 0.6656, 0.167, 0.5283], ["Si", 0.8332, 0.4992, 0.5272], ["Si", 0.9997, 0.8319, 0.5272], ["Si", 0.0001, 0.3346, 0.5276], ["C", 0.1667, 0.5, 0.5144], ["C", 0.3333, 0.8333, 0.5144], ["C", 0.1667, 1.0, 0.5144], ["C", 0.3333, 0.3333, 0.5144], ["C", 0.5, 0.6667, 0.5144], ["C", 0.5, 0.1667, 0.5144], ["C", 0.6667, 0.5, 0.5144], ["C", 0.8333, 0.8333, 0.5144], ["C", 0.6667, 1.0, 0.5144], ["C", 0.8333, 0.3333, 0.5144], ["C", 0.0, 0.6667, 0.5144], ["C", 0.0, 0.1667, 0.5144], ["Si", 0.1667, 0.5, 0.4742], ["Si", 0.3333, 0.8333, 0.4742], ["Si", 0.1667, 1.0, 0.4742], ["Si", 0.3333, 0.3333, 0.4742], ["Si", 0.5, 0.6667, 0.4742], ["Si", 0.5, 0.1667, 0.4742], ["Si", 0.6667, 0.5, 0.4742], ["Si", 0.8333, 0.8333, 0.4742], ["Si", 0.6667, 1.0, 0.4742], ["Si", 0.8333, 0.3333, 0.4742], ["Si", 0.0, 0.6667, 0.4742], ["Si", 0.0, 0.1667, 0.4742], ["C", 0.1667, 0.6667, 0.4609], ["C", 0.3333, 0.0, 0.4609], ["C", 0.1667, 0.1667, 0.4609], ["C", 0.3333, 0.5, 0.4609], ["C", 0.5, 0.8333, 0.4609], ["C", 0.5, 0.3333, 0.4609], ["C", 0.6667, 0.6667, 0.4609], ["C", 0.8333, 0.0, 0.4609], ["C", 0.6667, 0.1667, 0.4609], ["C", 0.8333, 0.5, 0.4609], ["C", 0.0, 0.8333, 0.4609], ["C", 0.0, 0.3333, 0.4609], ["Si", 0.1667, 0.6667, 0.4208], ["Si", 0.3333, 0.0, 0.4208], ["Si", 0.1667, 0.1667, 0.4208], ["Si", 0.3333, 0.5, 0.4208], ["Si", 0.5, 0.8333, 0.4208], ["Si", 0.5, 0.3333, 0.4208], ["Si", 0.6667, 0.6667, 0.4208], ["Si", 0.8333, 0.0, 0.4208], ["Si", 0.6667, 0.1667, 0.4208], ["Si", 0.8333, 0.5, 0.4208], ["Si", 0.0, 0.8333, 0.4208], ["Si", 0.0, 0.3333, 0.4208], ["C", 1.0, 0.5, 0.4076], ["C", 0.1667, 0.8333, 0.4076], ["C", 0.0, 0.0, 0.4076], ["C", 0.1667, 0.3333, 0.4076], ["C", 0.3333, 0.6667, 0.4076], ["C", 0.3333, 0.1667, 0.4076], ["C", 0.5, 0.5, 0.4076], ["C", 0.6667, 0.8333, 0.4076], ["C", 0.5, 1.0, 0.4076], ["C", 0.6667, 0.3333, 0.4076], ["C", 0.8333, 0.6667, 0.4076], ["C", 0.8333, 0.1667, 0.4076], ["Si", 1.0, 0.5, 0.3675], ["Si", 0.1667, 0.8333, 0.3675], ["Si", 0.0, 0.0, 0.3675], ["Si", 0.1667, 0.3333, 0.3675], ["Si", 0.3333, 0.6667, 0.3675], ["Si", 0.3333, 0.1667, 0.3675], ["Si", 0.5, 0.5, 0.3675], ["Si", 0.6667, 0.8333, 0.3675], ["Si", 0.5, 1.0, 0.3675], ["Si", 0.6667, 0.3333, 0.3675], ["Si", 0.8333, 0.6667, 0.3675], ["Si", 0.8333, 0.1667, 0.3675], ["C", 0.1667, 0.6667, 0.3541], ["C", 0.3333, 0.0, 0.3541], ["C", 0.1667, 0.1667, 0.3541], ["C", 0.3333, 0.5, 0.3541], ["C", 0.5, 0.8333, 0.3541], ["C", 0.5, 0.3333, 0.3541], ["C", 0.6667, 0.6667, 0.3541], ["C", 0.8333, 0.0, 0.3541], ["C", 0.6667, 0.1667, 0.3541], ["C", 0.8333, 0.5, 0.3541], ["C", 0.0, 0.8333, 0.3541], ["C", 0.0, 0.3333, 0.3541], ["H", 0.1667, 0.6667, 0.3314], ["H", 0.3333, 0.0, 0.3314], ["H", 0.1667, 0.1667, 0.3314], ["H", 0.3333, 0.5, 0.3314], ["H", 0.5, 0.8333, 0.3314], ["H", 0.5, 0.3333, 0.3314], ["H", 0.6667, 0.6667, 0.3314], ["H", 0.8333, 0.0, 0.3314], ["H", 0.6667, 0.1667, 0.3314], ["H", 0.8333, 0.5, 0.3314], ["H", 0.0, 0.8333, 0.3314], ["H", 0.0, 0.3333, 0.3314], ["Si", 0.0013, 0.5, 0.0014], ["Si", 0.174, 0.8413, 0.0002], ["Si", 0.9983, 0.9977, 1.0], ["Si", 0.1629, 0.3348, 0.0004], ["Si", 0.333, 0.6672, 0.9999], ["Si", 0.3336, 0.1622, 0.0005], ["Si", 0.5017, 0.4969, 0.0001], ["Si", 0.6624, 0.8356, 0.9992], ["Si", 0.4954, 0.0023, 0.0002], ["Si", 0.6665, 0.338, 0.0013], ["Si", 0.839, 0.6765, 0.9997], ["Si", 0.8392, 0.1759, 0.9996], ["C", 0.1674, 0.6691, 0.0129], ["C", 0.3346, 0.0019, 0.0159], ["C", 0.1662, 0.1671, 0.0119], ["C", 0.3354, 0.5, 0.0124], ["C", 0.4985, 0.8356, 0.0131], ["C", 0.499, 0.3322, 0.0141], ["C", 0.6669, 0.6691, 0.0122], ["C", 0.8321, 0.0027, 0.0122], ["C", 0.6681, 0.1698, 0.0121], ["C", 0.8346, 0.5055, 0.0127], ["C", 0.0039, 0.8362, 0.0139], ["C", 0.0009, 0.3358, 0.0156], ["Si", 0.1671, 0.6674, 0.0532], ["Si", 0.3334, 0.0002, 0.0543], ["Si", 0.1663, 0.1664, 0.0529], ["Si", 0.3337, 0.5, 0.0531], ["Si", 0.4996, 0.8337, 0.0532], ["Si", 0.4995, 0.3327, 0.0538], ["Si", 0.6667, 0.6673, 0.053], ["Si", 0.833, 0.0006, 0.0529], ["Si", 0.6669, 0.1671, 0.053], ["Si", 0.8337, 0.5014, 0.0533], ["Si", 0.0009, 0.8338, 0.0536], ["Si", 0.0001, 0.3334, 0.0543], ["C", 0.1667, 0.5, 0.0666], ["C", 0.3333, 0.8333, 0.0666], ["C", 0.1667, 1.0, 0.0666], ["C", 0.3333, 0.3333, 0.0666], ["C", 0.5, 0.6667, 0.0666], ["C", 0.5, 0.1667, 0.0666], ["C", 0.6667, 0.5, 0.0666], ["C", 0.8333, 0.8333, 0.0666], ["C", 0.6667, 1.0, 0.0666], ["C", 0.8333, 0.3333, 0.0666], ["C", 0.0, 0.6667, 0.0666], ["C", 0.0, 0.1667, 0.0666], ["Si", 0.1667, 0.5, 0.1068], ["Si", 0.3333, 0.8333, 0.1068], ["Si", 0.1667, 1.0, 0.1068], ["Si", 0.3333, 0.3333, 0.1068], ["Si", 0.5, 0.6667, 0.1068], ["Si", 0.5, 0.1667, 0.1068], ["Si", 0.6667, 0.5, 0.1068], ["Si", 0.8333, 0.8333, 0.1068], ["Si", 0.6667, 1.0, 0.1068], ["Si", 0.8333, 0.3333, 0.1068], ["Si", 0.0, 0.6667, 0.1068], ["Si", 0.0, 0.1667, 0.1068], ["C", 0.1667, 0.6667, 0.1201], ["C", 0.3333, 0.0, 0.1201], ["C", 0.1667, 0.1667, 0.1201], ["C", 0.3333, 0.5, 0.1201], ["C", 0.5, 0.8333, 0.1201], ["C", 0.5, 0.3333, 0.1201], ["C", 0.6667, 0.6667, 0.1201], ["C", 0.8333, 0.0, 0.1201], ["C", 0.6667, 0.1667, 0.1201], ["C", 0.8333, 0.5, 0.1201], ["C", 0.0, 0.8333, 0.1201], ["C", 0.0, 0.3333, 0.1201], ["Si", 0.1667, 0.6667, 0.1602], ["Si", 0.3333, 0.0, 0.1602], ["Si", 0.1667, 0.1667, 0.1602], ["Si", 0.3333, 0.5, 0.1602], ["Si", 0.5, 0.8333, 0.1602], ["Si", 0.5, 0.3333, 0.1602], ["Si", 0.6667, 0.6667, 0.1602], ["Si", 0.8333, 0.0, 0.1602], ["Si", 0.6667, 0.1667, 0.1602], ["Si", 0.8333, 0.5, 0.1602], ["Si", 0.0, 0.8333, 0.1602], ["Si", 0.0, 0.3333, 0.1602], ["C", 1.0, 0.5, 0.1734], ["C", 0.1667, 0.8333, 0.1734], ["C", 0.0, 0.0, 0.1734], ["C", 0.1667, 0.3333, 0.1734], ["C", 0.3333, 0.6667, 0.1734], ["C", 0.3333, 0.1667, 0.1734], ["C", 0.5, 0.5, 0.1734], ["C", 0.6667, 0.8333, 0.1734], ["C", 0.5, 1.0, 0.1734], ["C", 0.6667, 0.3333, 0.1734], ["C", 0.8333, 0.6667, 0.1734], ["C", 0.8333, 0.1667, 0.1734], ["Si", 1.0, 0.5, 0.2135], ["Si", 0.1667, 0.8333, 0.2135], ["Si", 0.0, 0.0, 0.2135], ["Si", 0.1667, 0.3333, 0.2135], ["Si", 0.3333, 0.6667, 0.2135], ["Si", 0.3333, 0.1667, 0.2135], ["Si", 0.5, 0.5, 0.2135], ["Si", 0.6667, 0.8333, 0.2135], ["Si", 0.5, 1.0, 0.2135], ["Si", 0.6667, 0.3333, 0.2135], ["Si", 0.8333, 0.6667, 0.2135], ["Si", 0.8333, 0.1667, 0.2135], ["C", 0.1667, 0.6667, 0.2269], ["C", 0.3333, 0.0, 0.2269], ["C", 0.1667, 0.1667, 0.2269], ["C", 0.3333, 0.5, 0.2269], ["C", 0.5, 0.8333, 0.2269], ["C", 0.5, 0.3333, 0.2269], ["C", 0.6667, 0.6667, 0.2269], ["C", 0.8333, 0.0, 0.2269], ["C", 0.6667, 0.1667, 0.2269], ["C", 0.8333, 0.5, 0.2269], ["C", 0.0, 0.8333, 0.2269], ["C", 0.0, 0.3333, 0.2269], ["H", 0.1667, 0.6667, 0.2496], ["H", 0.3333, 0.0, 0.2496], ["H", 0.1667, 0.1667, 0.2496], ["H", 0.3333, 0.5, 0.2496], ["H", 0.5, 0.8333, 0.2496], ["H", 0.5, 0.3333, 0.2496], ["H", 0.6667, 0.6667, 0.2496], ["H", 0.8333, 0.0, 0.2496], ["H", 0.6667, 0.1667, 0.2496], ["H", 0.8333, 0.5, 0.2496], ["H", 0.0, 0.8333, 0.2496], ["H", 0.0, 0.3333, 0.2496], ["O", 0.1822, 0.7072, 0.6557], ["O", 0.8135, 0.9052, 0.7988], ["O", 0.151, 0.3644, 0.8408], ["B", 0.3344, 0.5001, 0.624], ["O", 0.8242, 0.2203, 0.8477], ["B", 0.3465, 0.6671, 0.9375], ["O", 0.2537, 0.7823, 0.7235], ["O", 0.8672, 0.8443, 0.9238], ["Mg", 0.4426, 0.1932, 0.6944], ["O", 0.4776, 0.7664, 0.9264], ["B", 0.2215, 0.262, 0.7254], ["O", 0.3433, 0.1402, 0.9664], ["O", 0.3744, 0.2888, 0.6623], ["O", 0.9828, 0.0313, 0.8371], ["O", 0.7172, 0.9504, 0.9202], ["O", 0.5633, 0.3701, 0.924], ["O", 0.9203, 0.0816, 0.7146], ["B", 0.3388, 0.0046, 0.9568], ["O", 0.1919, 0.3662, 0.7239], ["B", 0.1, 0.7549, 0.6436], ["B", 0.4594, 0.3298, 0.7436], ["Mg", 0.6809, 0.904, 0.7654], ["B", 0.9171, 0.1996, 0.7754], ["B", 0.898, 0.6263, 0.8905], ["O", 0.5388, 0.5196, 0.6773], ["O", 0.1342, 0.3382, 0.9664], ["O", 0.341, 0.0055, 0.9255], ["Mg", 0.8314, 0.3925, 0.9379], ["B", 0.5599, 0.8524, 0.6988], ["B", 0.172, 0.4796, 0.8565], ["O", 0.9908, 0.7655, 0.6574], ["Mg", 0.9827, 0.1941, 0.8622], ["O", 0.3655, 0.285, 0.7207], ["O", 0.8056, 0.6312, 0.6135], ["O", 0.9035, 0.7474, 0.7829], ["B", 0.9687, 0.8272, 0.7593], ["O", 0.9774, 0.9688, 0.9656], ["O", 0.9951, 0.4733, 0.9671], ["O", 0.6348, 0.3214, 0.7057], ["O", 0.0872, 0.8358, 0.7462], ["O", 0.8607, 0.4285, 0.817], ["B", 0.7819, 0.0532, 0.7112], ["O", 0.3348, 0.6338, 0.615], ["O", 0.533, 0.4751, 0.7484], ["O", 0.1935, 0.3727, 0.6141], ["O", 0.2371, 0.5826, 0.9193], ["O", 0.6833, 0.3681, 0.6163], ["B", 0.7691, 0.3701, 0.7068], ["B", 0.1178, 0.4614, 0.9103], ["O", 0.7102, 0.8787, 0.6156], ["O", 0.8512, 0.705, 0.9648], ["B", 0.5608, 0.5755, 0.8192], ["O", 0.6672, 0.7045, 0.7696], ["O", 0.4639, 0.4982, 0.6142], ["B", 0.2601, 0.6738, 0.8213], ["O", 0.6498, 0.8312, 0.9648], ["O", 0.9918, 0.5034, 0.6154], ["O", 0.9328, 0.7258, 0.8728], ["B", 0.6252, 0.6656, 0.6794], ["O", 0.0955, 0.4276, 0.8822], ["O", 0.834, 0.1423, 0.6129], ["B", 0.1334, 0.7392, 0.7411], ["B", 0.9899, 0.0342, 0.7317], ["O", 0.3782, 0.9947, 0.7791], ["B", 0.2674, 0.0115, 0.9051], ["O", 0.4888, 0.8481, 0.7761], ["O", 0.4697, 0.0031, 0.9662], ["O", 0.0047, 0.3469, 0.771], ["O", 0.8669, 0.215, 0.9653], ["O", 0.5108, 0.4716, 0.9651], ["O", 0.3255, 0.6558, 0.9659], ["B", 0.3729, 0.9038, 0.7166], ["O", 0.9147, 0.9089, 0.7467], ["O", 0.7051, 0.6635, 0.818], ["Mg", 0.3733, 0.8908, 0.6499], ["B", 0.8388, 0.3237, 0.8326], ["B", 0.7763, 0.7536, 0.7937], ["B", 0.7802, 0.0161, 0.6283], ["B", 0.8986, 0.8386, 0.9515], ["O", 0.5939, 0.4296, 0.8738], ["O", 0.2044, 0.8744, 0.9664], ["O", 0.5583, 0.7478, 0.683], ["O", 0.4829, 0.5407, 0.8441], ["O", 0.1496, 0.8327, 0.6175], ["O", 0.7853, 0.5257, 0.657], ["Mg", 0.0007, 0.5251, 0.787], ["B", 0.7634, 0.5033, 0.6286], ["O", 0.4656, 0.2294, 0.7605], ["O", 0.6619, 0.9212, 0.7203], ["O", 0.4369, 0.4696, 0.8945], ["O", 0.7625, 0.1425, 0.6938], ["O", 0.9888, 0.1564, 0.796], ["Mg", 0.1016, 0.4795, 0.6461], ["B", 0.3522, 0.1705, 0.6453], ["O", 0.7722, 0.7273, 0.6775], ["O", 0.2399, 0.6234, 0.8495], ["O", 0.4165, 0.0401, 0.7278], ["O", 0.4921, 0.9813, 0.6173], ["B", 0.5581, 0.5641, 0.7705], ["O", 0.7936, 0.1133, 0.7631], ["B", 0.0102, 0.3413, 0.9567], ["O", 0.4555, 0.8932, 0.6939], ["B", 0.4095, 0.4336, 0.6643], ["O", 0.0695, 0.6048, 0.7506], ["O", 0.9299, 0.0396, 0.8917], ["O", 0.3309, 0.8188, 0.8151], ["B", 0.8508, 0.6726, 0.6642], ["O", 0.9652, 0.2991, 0.6633], ["O", 0.3246, 0.4878, 0.6546], ["B", 0.5031, 0.4873, 0.8678], ["B", 0.8423, 0.9537, 0.9121], ["Mg", 0.055, 0.4291, 0.7315], ["O", 0.3277, 0.1682, 0.6169], ["Mg", 0.0027, 0.9293, 0.8691], ["B", 0.569, 0.3983, 0.9522], ["O", 0.4766, 0.5121, 0.7952], ["O", 0.0042, 0.3574, 0.9265], ["O", 0.8689, 0.5285, 0.9084], ["O", 0.2003, 0.0183, 0.8842], ["B", 0.4172, 0.0832, 0.7567], ["B", 0.9278, 0.0245, 0.8113], ["B", 0.857, 0.1737, 0.6696], ["Mg", 0.1581, 0.3758, 0.8004], ["O", 0.3591, 0.0668, 0.6608], ["B", 0.5311, 0.4175, 0.9003], ["O", 0.903, 0.4319, 0.7102], ["B", 0.4027, 0.8827, 0.7895], ["B", 0.612, 0.8501, 0.9377], ["O", 0.1941, 0.5735, 0.8007], ["O", 0.6633, 0.3594, 0.9656], ["O", 0.1356, 0.1187, 0.7341], ["O", 0.8047, 0.0348, 0.6562]]}, "structure_after_r2scan": {"lattice_angstrom": [[9.228, 5.328, 0.0], [-9.228, 5.328, 0.0], [0.0, 0.0, 47.169]], "sites_fractional": [["Si", 0.9992, 0.5008, 0.5819], ["Si", 0.1668, 0.8307, 0.5829], ["Si", 1.0, 0.0004, 0.5739], ["Si", 0.1682, 0.3415, 0.5802], ["Si", 0.3359, 0.6637, 0.5811], ["Si", 0.3346, 0.1658, 0.5824], ["Si", 0.4941, 0.4992, 0.5807], ["Si", 0.6714, 0.8428, 0.583], ["Si", 0.4993, 0.9981, 0.5833], ["Si", 0.6699, 0.3371, 0.5812], ["Si", 0.8255, 0.6579, 0.5803], ["Si", 0.8359, 0.1698, 0.5799], ["C", 0.1688, 0.6677, 0.5685], ["C", 0.3315, 0.9989, 0.569], ["C", 0.1682, 0.1692, 0.5688], ["C", 0.3332, 0.5003, 0.5653], ["C", 0.5023, 0.834, 0.5686], ["C", 0.4998, 0.3331, 0.5686], ["C", 0.6648, 0.6704, 0.5691], ["C", 0.8347, 0.0019, 0.5665], ["C", 0.6662, 0.1672, 0.5687], ["C", 0.834, 0.4997, 0.5663], ["C", 0.9976, 0.8302, 0.5692], ["C", 1.0, 0.3347, 0.5673], ["Si", 0.1677, 0.6671, 0.5283], ["Si", 0.3336, 0.9994, 0.5286], ["Si", 0.1675, 0.1678, 0.5272], ["Si", 0.3333, 0.5006, 0.5268], ["Si", 0.5002, 0.8329, 0.5284], ["Si", 0.5001, 0.3329, 0.5282], ["Si", 0.6652, 0.6673, 0.5283], ["Si", 0.8327, 0.9999, 0.5266], ["Si", 0.6662, 0.1671, 0.5283], ["Si", 0.8332, 0.4992, 0.5273], ["Si", 0.9996, 0.8319, 0.5274], ["Si", 1.0, 0.3344, 0.5277], ["C", 0.1667, 0.5, 0.5144], ["C", 0.3333, 0.8333, 0.5144], ["C", 0.1667, 1.0, 0.5144], ["C", 0.3333, 0.3333, 0.5144], ["C", 0.5, 0.6667, 0.5144], ["C", 0.5, 0.1667, 0.5144], ["C", 0.6667, 0.5, 0.5144], ["C", 0.8333, 0.8333, 0.5144], ["C", 0.6667, 1.0, 0.5144], ["C", 0.8333, 0.3333, 0.5144], ["C", 0.0, 0.6667, 0.5144], ["C", 0.0, 0.1667, 0.5144], ["Si", 0.1667, 0.5, 0.4742], ["Si", 0.3333, 0.8333, 0.4742], ["Si", 0.1667, 1.0, 0.4742], ["Si", 0.3333, 0.3333, 0.4742], ["Si", 0.5, 0.6667, 0.4742], ["Si", 0.5, 0.1667, 0.4742], ["Si", 0.6667, 0.5, 0.4742], ["Si", 0.8333, 0.8333, 0.4742], ["Si", 0.6667, 1.0, 0.4742], ["Si", 0.8333, 0.3333, 0.4742], ["Si", 0.0, 0.6667, 0.4742], ["Si", 0.0, 0.1667, 0.4742], ["C", 0.1667, 0.6667, 0.4609], ["C", 0.3333, 0.0, 0.4609], ["C", 0.1667, 0.1667, 0.4609], ["C", 0.3333, 0.5, 0.4609], ["C", 0.5, 0.8333, 0.4609], ["C", 0.5, 0.3333, 0.4609], ["C", 0.6667, 0.6667, 0.4609], ["C", 0.8333, 0.0, 0.4609], ["C", 0.6667, 0.1667, 0.4609], ["C", 0.8333, 0.5, 0.4609], ["C", 0.0, 0.8333, 0.4609], ["C", 0.0, 0.3333, 0.4609], ["Si", 0.1667, 0.6667, 0.4208], ["Si", 0.3333, 0.0, 0.4208], ["Si", 0.1667, 0.1667, 0.4208], ["Si", 0.3333, 0.5, 0.4208], ["Si", 0.5, 0.8333, 0.4208], ["Si", 0.5, 0.3333, 0.4208], ["Si", 0.6667, 0.6667, 0.4208], ["Si", 0.8333, 0.0, 0.4208], ["Si", 0.6667, 0.1667, 0.4208], ["Si", 0.8333, 0.5, 0.4208], ["Si", 0.0, 0.8333, 0.4208], ["Si", 0.0, 0.3333, 0.4208], ["C", 1.0, 0.5, 0.4076], ["C", 0.1667, 0.8333, 0.4076], ["C", 0.0, 0.0, 0.4076], ["C", 0.1667, 0.3333, 0.4076], ["C", 0.3333, 0.6667, 0.4076], ["C", 0.3333, 0.1667, 0.4076], ["C", 0.5, 0.5, 0.4076], ["C", 0.6667, 0.8333, 0.4076], ["C", 0.5, 1.0, 0.4076], ["C", 0.6667, 0.3333, 0.4076], ["C", 0.8333, 0.6667, 0.4076], ["C", 0.8333, 0.1667, 0.4076], ["Si", 1.0, 0.5, 0.3675], ["Si", 0.1667, 0.8333, 0.3675], ["Si", 0.0, 0.0, 0.3675], ["Si", 0.1667, 0.3333, 0.3675], ["Si", 0.3333, 0.6667, 0.3675], ["Si", 0.3333, 0.1667, 0.3675], ["Si", 0.5, 0.5, 0.3675], ["Si", 0.6667, 0.8333, 0.3675], ["Si", 0.5, 1.0, 0.3675], ["Si", 0.6667, 0.3333, 0.3675], ["Si", 0.8333, 0.6667, 0.3675], ["Si", 0.8333, 0.1667, 0.3675], ["C", 0.1667, 0.6667, 0.3541], ["C", 0.3333, 0.0, 0.3541], ["C", 0.1667, 0.1667, 0.3541], ["C", 0.3333, 0.5, 0.3541], ["C", 0.5, 0.8333, 0.3541], ["C", 0.5, 0.3333, 0.3541], ["C", 0.6667, 0.6667, 0.3541], ["C", 0.8333, 0.0, 0.3541], ["C", 0.6667, 0.1667, 0.3541], ["C", 0.8333, 0.5, 0.3541], ["C", 0.0, 0.8333, 0.3541], ["C", 0.0, 0.3333, 0.3541], ["H", 0.1667, 0.6667, 0.3314], ["H", 0.3333, 0.0, 0.3314], ["H", 0.1667, 0.1667, 0.3314], ["H", 0.3333, 0.5, 0.3314], ["H", 0.5, 0.8333, 0.3314], ["H", 0.5, 0.3333, 0.3314], ["H", 0.6667, 0.6667, 0.3314], ["H", 0.8333, 0.0, 0.3314], ["H", 0.6667, 0.1667, 0.3314], ["H", 0.8333, 0.5, 0.3314], ["H", 0.0, 0.8333, 0.3314], ["H", 0.0, 0.3333, 0.3314], ["Si", 0.0012, 0.4983, 0.0009], ["Si", 0.1723, 0.8395, 0.0003], ["Si", 0.9972, 0.9957, 0.9998], ["Si", 0.1626, 0.3324, 0.0004], ["Si", 0.3317, 0.6648, 0.9993], ["Si", 0.3327, 0.1606, 0.0007], ["Si", 0.5007, 0.4945, 0.0001], ["Si", 0.6617, 0.8332, 0.999], ["Si", 0.4941, 0.9997, 0.9999], ["Si", 0.6649, 0.3354, 0.0013], ["Si", 0.8381, 0.674, 0.9997], ["Si", 0.8378, 0.1737, 0.9994], ["C", 0.1667, 0.6675, 0.0126], ["C", 0.3338, 0.0, 0.0158], ["C", 0.1654, 0.1652, 0.012], ["C", 0.3347, 0.4986, 0.0123], ["C", 0.4976, 0.8332, 0.0126], ["C", 0.4981, 0.3303, 0.0143], ["C", 0.6662, 0.6671, 0.012], ["C", 0.8312, 0.0011, 0.0119], ["C", 0.6668, 0.1675, 0.0119], ["C", 0.8342, 0.5032, 0.0124], ["C", 0.0028, 0.8345, 0.014], ["C", 0.0002, 0.3341, 0.0153], ["Si", 0.1668, 0.6671, 0.053], ["Si", 0.3333, 0.9998, 0.0543], ["Si", 0.1662, 0.1659, 0.0529], ["Si", 0.3337, 0.4997, 0.0529], ["Si", 0.4993, 0.8332, 0.0529], ["Si", 0.4993, 0.3323, 0.0538], ["Si", 0.6665, 0.6668, 0.0528], ["Si", 0.8328, 0.0004, 0.0527], ["Si", 0.6666, 0.1665, 0.0529], ["Si", 0.8338, 0.5011, 0.0531], ["Si", 0.0008, 0.8335, 0.0535], ["Si", 0.9999, 0.3331, 0.0541], ["C", 0.1667, 0.5, 0.0666], ["C", 0.3333, 0.8333, 0.0666], ["C", 0.1667, 1.0, 0.0666], ["C", 0.3333, 0.3333, 0.0666], ["C", 0.5, 0.6667, 0.0666], ["C", 0.5, 0.1667, 0.0666], ["C", 0.6667, 0.5, 0.0666], ["C", 0.8333, 0.8333, 0.0666], ["C", 0.6667, 1.0, 0.0666], ["C", 0.8333, 0.3333, 0.0666], ["C", 0.0, 0.6667, 0.0666], ["C", 0.0, 0.1667, 0.0666], ["Si", 0.1667, 0.5, 0.1068], ["Si", 0.3333, 0.8333, 0.1068], ["Si", 0.1667, 1.0, 0.1068], ["Si", 0.3333, 0.3333, 0.1068], ["Si", 0.5, 0.6667, 0.1068], ["Si", 0.5, 0.1667, 0.1068], ["Si", 0.6667, 0.5, 0.1068], ["Si", 0.8333, 0.8333, 0.1068], ["Si", 0.6667, 1.0, 0.1068], ["Si", 0.8333, 0.3333, 0.1068], ["Si", 0.0, 0.6667, 0.1068], ["Si", 0.0, 0.1667, 0.1068], ["C", 0.1667, 0.6667, 0.1201], ["C", 0.3333, 0.0, 0.1201], ["C", 0.1667, 0.1667, 0.1201], ["C", 0.3333, 0.5, 0.1201], ["C", 0.5, 0.8333, 0.1201], ["C", 0.5, 0.3333, 0.1201], ["C", 0.6667, 0.6667, 0.1201], ["C", 0.8333, 0.0, 0.1201], ["C", 0.6667, 0.1667, 0.1201], ["C", 0.8333, 0.5, 0.1201], ["C", 0.0, 0.8333, 0.1201], ["C", 0.0, 0.3333, 0.1201], ["Si", 0.1667, 0.6667, 0.1602], ["Si", 0.3333, 0.0, 0.1602], ["Si", 0.1667, 0.1667, 0.1602], ["Si", 0.3333, 0.5, 0.1602], ["Si", 0.5, 0.8333, 0.1602], ["Si", 0.5, 0.3333, 0.1602], ["Si", 0.6667, 0.6667, 0.1602], ["Si", 0.8333, 0.0, 0.1602], ["Si", 0.6667, 0.1667, 0.1602], ["Si", 0.8333, 0.5, 0.1602], ["Si", 0.0, 0.8333, 0.1602], ["Si", 0.0, 0.3333, 0.1602], ["C", 1.0, 0.5, 0.1734], ["C", 0.1667, 0.8333, 0.1734], ["C", 0.0, 0.0, 0.1734], ["C", 0.1667, 0.3333, 0.1734], ["C", 0.3333, 0.6667, 0.1734], ["C", 0.3333, 0.1667, 0.1734], ["C", 0.5, 0.5, 0.1734], ["C", 0.6667, 0.8333, 0.1734], ["C", 0.5, 1.0, 0.1734], ["C", 0.6667, 0.3333, 0.1734], ["C", 0.8333, 0.6667, 0.1734], ["C", 0.8333, 0.1667, 0.1734], ["Si", 1.0, 0.5, 0.2135], ["Si", 0.1667, 0.8333, 0.2135], ["Si", 0.0, 0.0, 0.2135], ["Si", 0.1667, 0.3333, 0.2135], ["Si", 0.3333, 0.6667, 0.2135], ["Si", 0.3333, 0.1667, 0.2135], ["Si", 0.5, 0.5, 0.2135], ["Si", 0.6667, 0.8333, 0.2135], ["Si", 0.5, 1.0, 0.2135], ["Si", 0.6667, 0.3333, 0.2135], ["Si", 0.8333, 0.6667, 0.2135], ["Si", 0.8333, 0.1667, 0.2135], ["C", 0.1667, 0.6667, 0.2269], ["C", 0.3333, 0.0, 0.2269], ["C", 0.1667, 0.1667, 0.2269], ["C", 0.3333, 0.5, 0.2269], ["C", 0.5, 0.8333, 0.2269], ["C", 0.5, 0.3333, 0.2269], ["C", 0.6667, 0.6667, 0.2269], ["C", 0.8333, 0.0, 0.2269], ["C", 0.6667, 0.1667, 0.2269], ["C", 0.8333, 0.5, 0.2269], ["C", 0.0, 0.8333, 0.2269], ["C", 0.0, 0.3333, 0.2269], ["H", 0.1667, 0.6667, 0.2496], ["H", 0.3333, 0.0, 0.2496], ["H", 0.1667, 0.1667, 0.2496], ["H", 0.3333, 0.5, 0.2496], ["H", 0.5, 0.8333, 0.2496], ["H", 0.5, 0.3333, 0.2496], ["H", 0.6667, 0.6667, 0.2496], ["H", 0.8333, 0.0, 0.2496], ["H", 0.6667, 0.1667, 0.2496], ["H", 0.8333, 0.5, 0.2496], ["H", 0.0, 0.8333, 0.2496], ["H", 0.0, 0.3333, 0.2496], ["O", 0.1855, 0.699, 0.6557], ["O", 0.8551, 0.8663, 0.7876], ["O", 0.1396, 0.3227, 0.8377], ["B", 0.3349, 0.4989, 0.6243], ["O", 0.8324, 0.2244, 0.8417], ["B", 0.3467, 0.6585, 0.937], ["O", 0.3079, 0.7488, 0.7216], ["O", 0.8725, 0.8391, 0.9235], ["Mg", 0.4172, 0.1616, 0.6943], ["O", 0.4762, 0.7639, 0.9265], ["B", 0.1992, 0.2137, 0.7268], ["O", 0.3439, 0.1397, 0.9666], ["O", 0.3569, 0.2713, 0.663], ["O", 0.9622, 0.9904, 0.8326], ["O", 0.7177, 0.9398, 0.9192], ["O", 0.5284, 0.335, 0.9253], ["O", 0.9152, 0.0061, 0.708], ["B", 0.336, 0.0026, 0.9567], ["O", 0.1594, 0.3072, 0.7217], ["B", 0.1055, 0.7492, 0.6435], ["B", 0.4344, 0.2779, 0.748], ["Mg", 0.6837, 0.8251, 0.7581], ["B", 0.9023, 0.1494, 0.7676], ["B", 0.8766, 0.5943, 0.8918], ["O", 0.5373, 0.5028, 0.6753], ["O", 0.1334, 0.3324, 0.9665], ["O", 0.3357, 0.0028, 0.9251], ["Mg", 0.8234, 0.3681, 0.9394], ["B", 0.5759, 0.8423, 0.6922], ["B", 0.1741, 0.4388, 0.8546], ["O", 0.9968, 0.7591, 0.6574], ["Mg", 0.9639, 0.1588, 0.8572], ["O", 0.348, 0.2439, 0.7241], ["O", 0.8046, 0.6245, 0.6141], ["O", 0.9375, 0.6938, 0.775], ["B", 0.9975, 0.7702, 0.7501], ["O", 0.9764, 0.9661, 0.9655], ["O", 0.9965, 0.4704, 0.9664], ["O", 0.613, 0.2901, 0.7008], ["O", 0.1234, 0.7886, 0.7391], ["O", 0.814, 0.3837, 0.8045], ["B", 0.8018, 0.0281, 0.7183], ["O", 0.3411, 0.6358, 0.6153], ["O", 0.4882, 0.4143, 0.7577], ["O", 0.19, 0.3752, 0.6141], ["O", 0.246, 0.5652, 0.9178], ["O", 0.6842, 0.3619, 0.6159], ["B", 0.7418, 0.3663, 0.7082], ["B", 0.1261, 0.4428, 0.9092], ["O", 0.7073, 0.892, 0.6172], ["O", 0.8528, 0.7023, 0.9648], ["B", 0.6431, 0.5837, 0.8241], ["O", 0.6904, 0.6394, 0.7688], ["O", 0.4609, 0.4919, 0.6145], ["B", 0.2398, 0.6267, 0.8189], ["O", 0.6502, 0.8271, 0.9644], ["O", 0.9907, 0.4991, 0.6155], ["O", 0.9128, 0.6912, 0.8735], ["B", 0.6253, 0.6499, 0.6752], ["O", 0.1127, 0.3953, 0.8816], ["O", 0.8422, 0.1535, 0.6141], ["B", 0.1762, 0.6936, 0.736], ["B", 0.9884, 0.9693, 0.7261], ["O", 0.4083, 0.9445, 0.7745], ["B", 0.2559, 0.9912, 0.9043], ["O", 0.5172, 0.7948, 0.7775], ["O", 0.4662, 0.9991, 0.9659], ["O", 0.9621, 0.2926, 0.7638], ["O", 0.864, 0.2141, 0.9648], ["O", 0.5057, 0.4633, 0.9653], ["O", 0.3192, 0.6492, 0.9652], ["B", 0.398, 0.8821, 0.7123], ["O", 0.9272, 0.8296, 0.7361], ["O", 0.7841, 0.6589, 0.8165], ["Mg", 0.377, 0.8828, 0.6477], ["B", 0.8178, 0.3035, 0.8237], ["B", 0.8194, 0.7134, 0.7883], ["B", 0.772, 0.0299, 0.6302], ["B", 0.9005, 0.8352, 0.9515], ["O", 0.5442, 0.3788, 0.8741], ["O", 0.2015, 0.874, 0.9664], ["O", 0.5626, 0.7358, 0.6753], ["O", 0.5983, 0.6061, 0.85], ["O", 0.1562, 0.8272, 0.6175], ["O", 0.7977, 0.5157, 0.6566], ["Mg", 0.9735, 0.5126, 0.7775], ["B", 0.7679, 0.495, 0.6284], ["O", 0.4588, 0.1778, 0.761], ["O", 0.6581, 0.8872, 0.7163], ["O", 0.5231, 0.5357, 0.8996], ["O", 0.8118, 0.1525, 0.7048], ["O", 0.9487, 0.116, 0.7933], ["Mg", 0.0986, 0.4702, 0.6458], ["B", 0.3401, 0.1574, 0.6451], ["O", 0.7721, 0.7121, 0.675], ["O", 0.2499, 0.5814, 0.8464], ["O", 0.4163, 0.0083, 0.7246], ["O", 0.4984, 0.9879, 0.6167], ["B", 0.5728, 0.5112, 0.7775], ["O", 0.81, 0.0409, 0.7503], ["B", 0.0129, 0.3394, 0.9564], ["O", 0.4788, 0.8955, 0.6876], ["B", 0.4024, 0.4194, 0.664], ["O", 0.1065, 0.5582, 0.7444], ["O", 0.9149, 0.0104, 0.8872], ["O", 0.3329, 0.7648, 0.8102], ["B", 0.857, 0.6622, 0.6633], ["O", 0.9692, 0.3092, 0.6705], ["O", 0.3212, 0.4792, 0.6548], ["B", 0.5539, 0.5155, 0.8716], ["B", 0.8385, 0.9372, 0.9101], ["Mg", 0.009, 0.3645, 0.7212], ["O", 0.3228, 0.1647, 0.6167], ["Mg", 0.9877, 0.8954, 0.8662], ["B", 0.5541, 0.3802, 0.9528], ["O", 0.5388, 0.4881, 0.8056], ["O", 0.0079, 0.3508, 0.9258], ["O", 0.8374, 0.4932, 0.9093], ["O", 0.1819, 0.98, 0.883], ["B", 0.4249, 0.0381, 0.7543], ["B", 0.9218, 0.9826, 0.8057], ["B", 0.8599, 0.1772, 0.6762], ["Mg", 0.0923, 0.3339, 0.7986], ["O", 0.3425, 0.0485, 0.6595], ["B", 0.5264, 0.4066, 0.9023], ["O", 0.8674, 0.4412, 0.7179], ["B", 0.4225, 0.8297, 0.7868], ["B", 0.6122, 0.8437, 0.9373], ["O", 0.1305, 0.53, 0.8022], ["O", 0.6578, 0.3515, 0.9655], ["O", 0.1198, 0.0702, 0.7367], ["O", 0.7799, 0.0511, 0.6589]]}, "definitions": "The barrier for holes is the channel's valence edge less the insulator's, and that for electrons is the insulator's conduction edge less the channel's. By our own rule, the glass's valence edge passes over one filled level for every 20 anions, which in oxides usually puts it 0.2 to 0.7 eV under the highest, and with nitrogen can put it further. Its conduction edge passes over up to as many empty levels that are spread over fewer than ten atoms.", "notes_on_the_results": {"known_limit": "Against 12 measured cases on GaN and SiC, ten of this method's conduction edges were within about 0.8 eV, as often high as low. MgO's was about 3 eV too low, and that of an oxide of Al and Ti 1.5 eV too high. So a change in the barrier for electrons between insulators was no better than predicting none. "}, "run_times": ["r²SCAN and HSE06 on the channel's crystal (8 atoms): 8 s on 16 vCPUs (Intel Xeon).", "melt, quench and vibrations of the glass with PET-MAD, 6 runs (132 atoms): 3,527 to 3,620 s each on 4 vCPUs (AMD EPYC).", "r²SCAN relaxation of the glass in the DFT code, 6 runs (132 atoms): 134 to 739 s each on 16 vCPUs (AMD EPYC, Intel Xeon).", "levels of the glass in the DFT code, once with HSE06 and twice with dielectric-dependent PBE0, 6 runs (132 atoms): 233 to 580 s each on 16 vCPUs (AMD EPYC, Intel Xeon).", "melt and quench of the insulator on the channel with PET-MAD, 10 runs (300 atoms): 904 to 1,812 s each on 16 vCPUs (AMD EPYC, Intel Xeon).", "r²SCAN relaxation of the stack in the DFT code, 10 runs (396 atoms): 189 to 757 s each on 16 vCPUs (AMD EPYC, Intel Xeon)."]}